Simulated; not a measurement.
{"formula": "CaEuAl3O7", "space_group": "P2_1", "property": "orbital make-up of the electronic states", "method": {"name": "r²SCAN, with Löwdin's projections of the states", "program": "our DFT code", "known_error": "In our tests on 61 crystals, our DFT code and VASP agreed within 0.05 eV on a centre and 1 point on a share nine times in ten, but another choice of orbitals often changes a share by 10 to 60% of itself, and typically moves a centre by 0.1 eV, or by 0.3 for an early metal's d and 0.7 for a metal's p."}, "notes": ["Our DFT code projects the states on free atoms' orbitals, made orthogonal by Löwdin's method, and our own script averages over energy, so counts and shares are approximate.", "A shell's centre is the mean energy of the middle 80% of its filled states, over all its element's atoms, and its marks are the means around their 10% and 90% points. Its count includes its share of the bonds, so a formally empty shell has one too.", "What a shell has below the lowest energy that is counted, as in the 2s bands of N, O and F, is left out, so its count can be short.", "Energies are from the valence-band top, and states are counted down to −12 eV. A shell may have gaps between its marks, so its centre is a mean and needn't be a level. Weight in a distant band can pull a mark far out, and the centre too.", "The shares of the highest filled and the lowest empty state are means over any states that are degenerate with them. Those within 0.3 eV can differ, since a flatter band nearby can outweigh that state.", "The rest of the states lies in shells that aren't named, such as most elements' outer s, or in no orbital, as between the atoms. Most metals' empty p shells aren't projected on, so their neighbours' counts and shares take in part of that weight.", "The empty d shell of Ca is projected on for the shares, and not for the counts.", "The d shells of Ca and Eu are wide enough to take in part of the neighbours' states, so their weight in the filled states can be too high.", "These states are calculated without spin–orbit coupling, which would split Eu 4f.", "The remaining notes are on the crystal's structure and ground state.", "r²SCAN puts Eu's filled 4f levels too high, which narrows the gap of a compound of divalent Eu or closes it, and its volume can be 5% too small. It also binds trivalent Eu too weakly, by about 0.6 eV for each Eu atom beyond its usual error, in our test against measurement.", "Beside the open 4f shell of trivalent Ce, Eu or Yb, the gap in r²SCAN usually opens at the 4f levels, and was 4 to 8 times too narrow in our tests on five oxides.", "r²SCAN can choose the wrong magnetic order, or give one to a crystal that really has none."], "caution": "The crystal's structure or ground state is in some doubt; see the notes after the results.", "structure": {"cell": {"a": 5.092, "b": 7.72, "c": 7.729, "beta": 89.69}, "sites": [["Ca", "2a", 0.023, 0, 0.4203], ["Eu", "2a", 0.0051, 0.6801, 0.0939], ["Al", "2a", 0.4549, 0.4859, 0.8923], ["Al", "2a", 0.463, 0.1982, 0.6054], ["Al", "2a", 0.5013, 0.8413, 0.7584], ["O", "2a", 0.1974, 0.6983, 0.3786], ["O", "2a", 0.2047, 0.9816, 0.099], ["O", "2a", 0.2843, 0.4212, 0.0826], ["O", "2a", 0.3044, 0.6878, 0.8636], ["O", "2a", 0.3037, 0.008, 0.6773], ["O", "2a", 0.3124, 0.3535, 0.7375], ["O", "2a", 0.3228, 0.2349, 0.4033]], "relaxed_in": "r²SCAN", "starting_structure": "a guess, made by putting other elements into another crystal's structure, and relaxing or resizing it with learned potentials"}, "values": {"filled_shells": {"Eu 5d": {"electrons_per_atom": 1.1, "centre_eV": -2.43, "lower_mark_eV": -4.4, "upper_mark_eV": -0.9}, "Eu 4f": {"electrons_per_atom": 6.2, "centre_eV": -0.79, "lower_mark_eV": -1.6, "upper_mark_eV": -0.2}, "Al 3p": {"electrons_per_atom": 0.7, "centre_eV": -3.1, "lower_mark_eV": -4.4, "upper_mark_eV": -1.5}, "O 2p": {"electrons_per_atom": 5.2, "centre_eV": -2.04, "lower_mark_eV": -4.2, "upper_mark_eV": -0.6}}, "shares_within_0.3_eV_of_the_valence_band_top_percent": {"Eu 4f": 60, "O 2p": 36, "Eu 5d": 1, "Al 3p": 1, "the rest": 2}, "shares_within_0.3_eV_of_the_conduction_band_bottom_percent": {"Eu 4f": 85, "O 2p": 13, "Eu 5d": 1, "the rest": 1}, "shares_of_the_highest_filled_state_percent": {"O 2p": 59, "Eu 4f": 38, "Al 3p": 1, "the rest": 2}, "shares_of_the_lowest_empty_state_percent": {"Eu 4f": 90, "O 2p": 8, "Eu 5d": 1, "the rest": 1}, "other_spins_edge_below_the_valence_band_top_eV": 0.31, "other_spins_edge_above_the_conduction_band_bottom_eV": 3.91, "top_and_bottom_have_opposite_spins": false}, "ground_state": {"method": "r²SCAN", "program": "our DFT code", "energy_above_hull_meV_per_atom": 24, "magnetic_order": "ferromagnetic", "kind_of_order_is_decided_in_this_method": false}, "notes_on_the_results": {"notes": ["The remaining notes are on the crystal's structure and ground state.", "Its Eu has a moment of about 6 μB, which marks it as trivalent, or nearly so. The real trivalent ion has no moment in its ground state, since its orbital moment, which is left out here, cancels its spin. r²SCAN also puts its one empty majority-spin 4f level at or just above the Fermi level, which closes any real gap or makes it far too narrow.", "The magnetic order is undecided, since the lowest states are too close to rank with confidence."]}, "run_times": {"this_property": ["Our DFT code, r²SCAN single point with density of states, 2 runs (24 atoms, 96 k-points, 539-point k-mesh for the density of states, spin-polarised): 7.1 to 9.7 min each on 16 vCPUs (Intel Xeon).", "Of these, the runs added for the analysis of the shells (methods run: r²SCAN) used 2.6 vCPU-hours.", "Of these, the runs added for the analysis of the band edges (methods run: r²SCAN) used 1.9 vCPU-hours.", "A calculation may also rest on runs that weren't added for it."]}}